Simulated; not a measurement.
{"formula": "TaON", "space_group": "C2/m", "property": "vacancy", "of": {"defect": "Ta vacancy", "site": ["Ta", "4i", 0.1885, 0, 0.8049], "charge": 0}, "method": {"name": "r²SCAN supercell, relaxed in a fixed cell", "program": "dft", "known_error": "In 25 pure metals the vacancy's energy was 0.3 eV from the measured one on average and up to 1.1 eV off, and five vacancies other than O's in compounds with a gap were 0.2 to 1.1 eV too low; no alloy or metallic compound was checked, and of magnetic compounds only two oxides, whose O vacancies were 0.3 and 0.9 eV too high."}, "notes": ["It is in a supercell of 96 atoms that repeats every 10.2 Å.", "In the compound the chemical potential of Ta is at most its element's, and wherever it is lower, the vacancy costs less by as much.", "Only the neutral defect was calculated, though in a crystal with a gap a charged one may cost less.", "An element's sites are numbered in the order in which the structure lists them.", "The values leave out spin–orbit coupling.", "The remaining notes are on the crystal's structure and ground state.", "A real form can lie above another if it is made at high pressure or temperature. DFT can also misrank two forms, as r²SCAN puts rutile above anatase, and hcp Co above bcc.", "The gap in r²SCAN is typically 20 to 30% too narrow, by our tests."], "values": {"formation_energy_with_its_atom_put_in_its_element_eV": 9.63, "the_same_with_no_atom_moved_eV": 16.36, "element_as": "bcc Ta (space group Im-3m)", "change_of_net_moment_muB": 1.0}, "structure": {"cell": {"a": 13.063, "b": 3.857, "c": 6.722, "beta": 107.68}, "sites": [["Ta", "4i", 0.1023, 0, 0.2078], ["Ta", "4i", 0.1885, 0, 0.8049], ["O", "4i", 0.1403, 0, 0.5065], ["O", "4i", 0.3649, 0, 0.7892], ["N", "4i", 0.0543, 0, 0.863], ["N", "4i", 0.2586, 0, 0.1476]], "relaxed_in": "r²SCAN", "starting_structure": "a measured one from the Crystallography Open Database"}, "ground_state": {"method": "r²SCAN", "program": "dft", "energy_above_hull_meV_per_atom": 42, "magnetic_order": "none"}, "notes_on_the_results": {"notes": ["Of the sites that DFT relaxed, the cheapest is Ta2.", "Relaxing moves the nearest atoms: 4 N by between 0.17 Å inwards and 0.16 Å outwards; 1 O by 0.01 Å outwards. That counts only the distance from the site, and the whole move is up to 1.66 Å. The distances that shorten by 0.4 Å or more, to under 3.6 Å, are 1 N–N from 3.13 to 1.12 Å, 1 N–Ta from 4.79 to 3.47 Å, 1 N–Ta from 4.30 to 3.53 Å, 1 N–N from 3.13 to 2.64 Å, 1 N–O from 3.00 to 2.55 Å, 1 N–N from 3.86 to 3.22 Å and 2 more, which may include new bonds.", "The crystal's gap in r²SCAN is 2.64 eV, and the vacancy leaves 1.0 electrons in it, about 1.8 eV above the valence band. Its empty levels lie down to about 0.2 eV under the conduction band.", "A learned potential (PET-OMat) gave DFT its first guess. It also pushed the atoms around this vacancy to look for other minima, and the lowest that it reached in that way led DFT to the form that counts. Such a search can miss a still lower one. Six further starting structures for DFT, on one of the sites, had a new bond or two between the vacancy's anions. Those gave no clearly lower form. Also relaxed: Ta2 from a starting structure with bonded anions, 1.26 eV higher (its largest move is N's 1.81 Å, its shortest new contact is N–N at 1.14 Å and its highest filled level lies about 1.4 eV above the valence band); Ta2 from a starting structure with bonded anions, 1.48 eV higher (its largest move is O's 0.97 Å and its shortest new contact is N–O at 1.14 Å); Ta2 from the undistorted crystal, 1.97 eV higher (its largest move is N's 1.65 Å and its shortest new contact is N–N at 1.18 Å); Ta2 from a starting structure with bonded anions, 2.29 eV higher; Ta2 from a starting structure with bonded anions, 5.33 eV higher; Ta2 from a starting structure with bonded anions, 6.58 eV higher. A further site was relaxed only with that potential, which puts Ta1 higher, though it can misrank them.", "The remaining notes are on the crystal's structure and ground state.", "The crystal lies 42 meV per atom above another structure of this formula, a measured one (COD 1525454) in space group P2_1/c."]}, "run_times": {"this_property": ["The learned potential PET-OMat, relaxations of a supercell with a vacancy (95 atoms, 2 defect positions): 2.0 min on 16 vCPUs (AMD EPYC).", "r²SCAN relaxation in a fixed cell, 17 runs (9 k-points): from 82 s (96 atoms, 6 steps) to 3.4 min (95 atoms, spin-polarised, 9 steps) on 16 vCPUs (AMD EPYC), summing to 39 min.", "r²SCAN single point, 18 runs (95 atoms, spin-polarised): from 55 s (9 k-points) to 2.3 min (18 k-points) on 16 vCPUs (AMD EPYC), summing to 24 min.", "r²SCAN single point, 2 runs (12 atoms): 12 s (144 k-points) and 14 s (72 k-points) on 4 vCPUs (AMD EPYC).", "Together these used 17 vCPU-hours.", "Its runs, timed or not, include those on the perfect crystal, but not any shared ones behind its element's energy."]}}